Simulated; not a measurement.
{"material": "amorphous Ge₃₉Ga₃₀Se₃₁", "nominal_atomic_percent": {"Ga": 30.0, "Ge": 39.0, "Se": 31.0}, "how_its_cells_were_made": "A learned potential (a NEP) cooled 6 melts of about 100 atoms (starting temperature 1200 K) at 0.7 K/ps, under 0.3 GPa, and another, PET-MAD, annealed them. VASP, in r²SCAN+rVV10 without spin, then relaxed each glass's atoms and volume at 0 K. The melts were cooled under a load, which was chosen to bring six trial glasses near their measured densities. So fast a quench leaves more disorder than a real glass has, and the composition may really crystallise or unmix.", "cells": 6, "density": {"method": "The volume that VASP's r²SCAN+rVV10 gave after the learned potential's quench.", "known_error": "It was about 4% under the measured density in 32 chalcogenide glasses and films.", "g_per_cm3": 5.06}, "thermal_conductivity": {"method": "Calculated by the harmonic theory of Allen and Feldman, in r²SCAN+rVV10 without spin, by our plane-wave PAW DFT code. That relaxed each cell's atoms again at its volume, to 0.003 eV/Å, and found its force constants by perturbation theory, at 420 eV and Γ. They were interpolated to 4×4×4 wavevectors, with the long-ranged forces of the Born charges. Those forces are left out in cells 1, 3, 5 and 6, where the filled and empty levels at that k-point, which may be a defect's, lie within 0.5 eV, and the levels there are smeared by 0.05 eV. A mode's diffusivity sums its couplings to the others by the heat flux, and we gave that sum's delta function a Gaussian's standard deviation of 0.52 to 0.54 meV, which is four spacings of the lower half of the modes. The modes have Bose–Einstein statistics, and the structure is frozen at every temperature. Anharmonicity, the long free paths of sound waves, any electrons' heat and a film's interfaces are left out.", "known_error": "It usually reads low, and it failed its check on changes. For about 35 chalcogenide glasses and films at room temperature, it gave a median of about 0.75 of the measured value, and 0.6 to 1.15 for eight in ten. Most bulk selenides read about 0.7, as did Ge₂Sb₂Te₅, the best-measured film, while one laboratory's films and two Te-rich glasses mostly read high. It followed the changes among bulk Ge–Ga–Se glasses, but among like tellurides it did worse than assuming none. Other temperatures are unchecked, and many such glasses soften or crystallise below 600 K.", "numerical_tests": "In tests on about ten chalcogenide cells, another k-point moved the value at 300 K by up to 4%, and the recommended 500 eV by about 1% at most. Leaving out the Born charges' forces lowered it by 2 to 6%. VASP's force constants, with our own sum, gave 7% more in one cell. Twice the atoms moved GeSe₂'s by −1 ± 3%.", "at_300_k_w_per_m_k": 0.306, "its_standard_error_over_the_cells": 0.006, "by_cell_at_300_k_w_per_m_k": {"1": 0.31, "2": 0.32, "3": 0.282, "4": 0.314, "5": 0.301, "6": 0.311}, "thermal_diffusivity_at_300_k_mm2_per_s": 0.19, "by_temperature_w_per_m_k": {"100 K": 0.256, "150 K": 0.284, "200 K": 0.297, "250 K": 0.303, "300 K": 0.306, "400 K": 0.31, "500 K": 0.312, "600 K": 0.313}}, "minimum_thermal_conductivity": {"method": "Cahill and Pohl's formula, for comparison, with the speeds of sound from Voigt's averages of VASP's r²SCAN+rVV10 elastic constants. For those a learned potential proposed how the ions follow a strain.", "known_error": "It reads high. For about 35 chalcogenides, the value at 300 K was a median 1.3 times the measured one, and 1.1 to 2.1 for eight in ten. Such cells' Young's moduli average about 14% under the measured ones, so the speeds are probably a little low.", "longitudinal_and_transverse_speeds_km_per_s": [3.9, 2.25], "at_300_k_w_per_m_k": 0.53, "at_high_temperature_w_per_m_k": 0.56}, "thermodynamics": {"method": "Our harmonic sums over the same r²SCAN+rVV10 modes of our DFT code, at constant volume.", "known_error": "They weren't checked against measurements. They leave out anharmonicity, expansion, the glass transition and the configurational entropy.", "heat_capacity_j_per_g_k": {"100 K": 0.222, "150 K": 0.273, "200 K": 0.298, "250 K": 0.312, "300 K": 0.319, "400 K": 0.327, "500 K": 0.331, "600 K": 0.333}, "vibrational_entropy_at_300_k_j_per_k_and_mole_of_atoms": 36.6, "zero_point_energy_mev_per_atom": 29.4}, "vibrations": {"method": "Our sums over the same harmonic r²SCAN+rVV10 modes and Allen–Feldman diffusivities of our DFT code, with the cells pooled. A participation ratio is 1 where all atoms share a mode's energy equally.", "known_error": "They weren't checked against measurements. In four cells of various glasses, VASP's wavenumbers agreed within about 5 cm⁻¹ (root mean square). So small a cell describes the lowest band poorly, and overstates a localised mode's participation ratio.", "columns": ["per cent of the modes", "their mean diffusivity in mm²/s", "per cent of the conductivity at 300 K", "their mean participation ratio at Γ", "per cent of the infrared intensity at Γ, by the Born charges of cells 2 and 4"], "by_wavenumber_per_cm": {"0 to 20": [0.3, 1.296, 2.4, 0.09, 0.0], "20 to 40": [2.5, 0.785, 11.1, 0.3, 0.5], "40 to 60": [8.1, 0.354, 16.0, 0.51, 1.2], "60 to 80": [11.9, 0.306, 20.2, 0.56, 2.3], "80 to 100": [11.7, 0.24, 15.5, 0.56, 3.4], "100 to 120": [6.2, 0.165, 5.6, 0.41, 2.8], "120 to 140": [4.1, 0.206, 4.6, 0.36, 3.4], "140 to 160": [5.3, 0.179, 5.1, 0.38, 7.0], "160 to 180": [6.2, 0.144, 4.7, 0.39, 7.3], "180 to 200": [7.1, 0.115, 4.2, 0.37, 15.9], "200 to 220": [8.0, 0.09, 3.7, 0.35, 16.9], "220 to 240": [8.1, 0.076, 3.1, 0.33, 15.1], "240 to 260": [8.1, 0.054, 2.2, 0.28, 11.3], "260 to 280": [6.5, 0.036, 1.1, 0.2, 7.2], "280 to 300": [4.8, 0.017, 0.4, 0.12, 4.9], "300 to 320": [0.9, 0.004, 0.0, 0.05, 1.0], "320 to 340": [0.1, 0.0, 0.0, 0.03, 0.1]}}, "run_times": ["r²SCAN+rVV10 relaxation, perturbation theory and Allen–Feldman sums in our DFT code, 4 runs (100 atoms): 2,529 to 3,058 s each on 16 vCPUs (AMD EPYC).", "r²SCAN+rVV10 relaxation, perturbation theory with a field and Allen–Feldman sums in our DFT code, 2 runs (100 atoms): 2,745 to 2,779 s each on 16 vCPUs (AMD EPYC)."]}